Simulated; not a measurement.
{"material": "Ir(111) on IrSi(010) (MnP structure)", "family": "metal films on ceramics with which they would react", "design": {"metal": "Ir(111)", "substrate": "IrSi(010)"}, "interface": "Ir(111) on IrSi(010) (MnP structure)", "metal_structure": "fcc", "model": "A clean film on a clean face, at 0 K. It is strained to a common cell with at least six of its atoms to a layer, and never to a smaller one or a multiple of that, even where the two lattices match, so it usually meets the face at many different sites. The work of adhesion is the work to part them, or twice the metal's surface energy if that is less. The contact angle follows from it by the Young–Dupré equation.", "method": "r²SCAN+rVV10 with PAW at 450 eV, in the DFT code. The learned potential PET-MAD searched for the face's reconstruction and the film's placing, and DFT relaxed the lowest that it found, with the ceramic's lower half held and the film's outer layers rigid. There is no dipole correction. Each material's crystal and surface energy, and an insulator's band edges, were calculated once beforehand, and aren't among this design's timed runs.", "check_against_measurements": {"summary": "This method failed its check. On 45 pairs that would react, changes in the work of adhesion were 1.3 J/m² from those of liquid drops, mostly read at second hand, where 0.45 was allowed and predicting none gives 0.94. Under half of the large changes had the right sign. The drops' works were divided by 0.78, for temperature. A real drop lies on the products of its reaction, while this film lies on the unreacted crystal. The angle was not scored, and the height and any barrier are unchecked.", "properties": {}}, "work_of_adhesion_J_per_m2": 4.44, "work_to_part_J_per_m2": 4.44, "work_to_part_before_sides_relax_J_per_m2": 4.96, "work_to_part_by_PET_MAD_J_per_m2": 3.5, "given_back_as_sides_relax_J_per_m2": {"film": 0.09, "ceramic": 0.43}, "contact_angle_degrees": 58, "metal_surface_energy_J_per_m2": 2.91, "ceramic_surface_energy_mean_of_both_faces_J_per_m2": 2.35, "first_layer_above_highest_ceramic_atom_angstrom": 1.96, "first_layer_to_nearest_ceramic_atom": {"Ir–Ir": {"least_angstrom": 2.53, "mean_angstrom": 2.97, "film_atoms": 16, "film_atoms_near_the_least": 10, "near_means_within_angstrom": 0.35}, "Ir–Si": {"least_angstrom": 2.29, "mean_angstrom": 2.67, "film_atoms": 16, "film_atoms_near_the_least": 12, "near_means_within_angstrom": 0.35}}, "in_the_top_angstrom_of_a_cell_of_the_bare_face": "2 Si and 2 Ir", "area_angstrom2": 104.1, "film_principal_strains": [0.0209, 0.001], "angle_as_laid_between_film_shortest_in_plane_bond_and_face_shortest_repeat_degrees": 0.0, "k_mesh": [5, 2, 1], "crystals": ["IrSi is indexed in Pnma, with a = 5.536 Å, b = 3.232 Å, c = 6.268 Å, as DFT relaxed it. It started from the Crystallography Open Database's entry 1527672, which PET-MAD relaxed first."], "structure_relaxed_by_PET_MAD": {"cell_angstrom": [[0.0, 5.536, 0.0], [-18.802, 0.0, 0.0], [0.0, 0.0, 27.802]], "elements": ["Ir", "Ir", "Ir", "Ir", "Ir", "Ir", "Si", "Si", "Si", "Si", "Si", "Si", "Ir", "Ir", "Ir", "Ir", "Ir", "Ir", "Si", "Si", "Si", "Si", "Si", "Si", "Ir", "Ir", "Ir", "Ir", "Ir", "Ir", "Si", "Si", "Si", "Si", "Si", "Si", "Ir", "Ir", "Ir", "Ir", "Ir", "Ir", "Si", "Si", "Si", "Si", "Si", "Si", "Ir", "Ir", "Ir", "Ir", "Ir", "Ir", "Si", "Si", "Si", "Si", "Si", "Si", "Ir", "Ir", "Ir", "Ir", "Ir", "Ir", "Si", "Si", "Si", "Si", "Si", "Si", "Ir", "Ir", "Ir", "Ir", "Ir", "Ir", "Ir", "Ir", "Ir", "Ir", "Ir", "Ir", "Ir", "Ir", "Ir", "Ir", "Ir", "Ir", "Ir", "Ir", "Ir", "Ir", "Ir", "Ir", "Ir", "Ir", "Ir", "Ir", "Ir", "Ir", "Ir", "Ir", "Ir", "Ir", "Ir", "Ir", "Ir", "Ir", "Ir", "Ir", "Ir", "Ir", "Ir", "Ir", "Ir", "Ir", "Ir", "Ir", "Ir", "Ir", "Ir", "Ir", "Ir", "Ir", "Ir", "Ir", "Ir", "Ir", "Ir", "Ir", "Ir", "Ir", "Ir", "Ir"], "positions_angstrom": [[-4.977, 0.095, 5.599], [-11.245, 0.095, 5.599], [-17.512, 0.095, 5.599], [-4.422, 2.863, 5.599], [-10.689, 2.863, 5.599], [-16.957, 2.863, 5.599], [-2.867, 1.04, 5.5], [-9.134, 1.04, 5.5], [-15.402, 1.04, 5.5], [-0.264, 3.808, 5.5], [-6.532, 3.808, 5.5], [-12.8, 3.808, 5.5], [-1.307, 0.009, 6.941], [-7.574, 0.009, 6.941], [-13.842, 0.009, 6.941], [-1.824, 2.778, 6.94], [-8.092, 2.778, 6.94], [-14.359, 2.778, 6.94], [-3.515, 4.532, 7.017], [-9.782, 4.532, 7.017], [-16.05, 4.532, 7.017], [-5.884, 1.764, 7.016], [-12.152, 1.764, 7.016], [-18.419, 1.764, 7.016], [-4.983, 0.01, 8.648], [-11.251, 0.01, 8.648], [-17.518, 0.01, 8.648], [-4.418, 2.778, 8.648], [-10.685, 2.778, 8.648], [-16.953, 2.778, 8.648], [-2.742, 1.004, 8.648], [-9.01, 1.004, 8.648], [-15.277, 1.004, 8.648], [-0.392, 3.772, 8.648], [-6.659, 3.772, 8.648], [-12.927, 3.772, 8.648], [-1.278, 5.559, 10.307], [-7.537, 5.497, 10.208], [-13.843, 5.543, 10.318], [-1.817, 2.78, 10.325], [-8.132, 2.73, 10.208], [-14.396, 2.785, 10.307], [-3.514, 4.526, 10.263], [-9.808, 4.489, 10.243], [-16.096, 4.536, 10.294], [-5.862, 1.718, 10.243], [-12.15, 1.753, 10.263], [-18.357, 1.798, 10.322], [-4.938, 5.486, 11.921], [-11.214, 5.512, 11.886], [-17.502, 5.579, 11.965], [-4.458, 2.742, 11.876], [-10.727, 2.724, 11.912], [-16.996, 2.813, 12.081], [-2.781, 0.997, 11.913], [-9.028, 0.954, 11.842], [-15.287, 1.078, 11.958], [-0.394, 3.837, 11.983], [-6.638, 3.717, 11.838], [-12.887, 3.767, 11.915], [-1.34, 5.541, 13.465], [-7.507, 5.426, 13.245], [-13.8, 5.493, 13.373], [-1.912, 2.74, 13.372], [-8.155, 2.661, 13.246], [-14.331, 2.77, 13.456], [-3.717, 4.403, 13.713], [-9.772, 4.488, 13.482], [-16.17, 4.533, 13.665], [-5.892, 1.719, 13.481], [-12.006, 1.662, 13.662], [-18.2, 1.595, 13.753], [-14.839, 4.296, 15.68], [-31.337, 2.916, 15.64], [-19.568, 4.255, 15.718], [-17.205, 2.92, 15.6], [-14.853, 7.016, 15.716], [-31.293, 5.667, 15.715], [-24.272, 4.312, 15.636], [-21.948, 2.886, 15.732], [-19.612, 7.085, 15.666], [-17.214, 5.656, 15.603], [-28.992, 4.305, 15.75], [-26.604, 2.897, 15.755], [-24.266, 7.07, 15.748], [-21.903, 5.702, 15.652], [-28.986, 7.076, 15.663], [-26.651, 5.654, 15.756], [-15.663, 5.667, 17.899], [-32.093, 4.298, 17.95], [-20.331, 5.661, 17.926], [-17.998, 4.283, 17.886], [-15.637, 2.897, 17.893], [-32.101, 7.056, 17.911], [-25.06, 5.676, 17.917], [-22.707, 4.303, 17.906], [-20.349, 2.9, 17.928], [-18.003, 7.063, 17.906], [-29.747, 5.687, 17.914], [-27.402, 4.28, 17.917], [-25.04, 2.913, 17.921], [-22.694, 7.051, 17.925], [-29.769, 2.898, 17.906], [-27.396, 7.067, 17.92], [-16.424, 7.059, 20.088], [-14.074, 5.675, 20.088], [-21.125, 7.059, 20.088], [-18.775, 5.675, 20.088], [-16.424, 4.291, 20.088], [-14.074, 2.907, 20.088], [-25.826, 7.059, 20.088], [-23.476, 5.675, 20.088], [-21.125, 4.291, 20.088], [-18.775, 2.907, 20.088], [-30.526, 7.059, 20.088], [-28.176, 5.675, 20.088], [-25.826, 4.291, 20.088], [-23.476, 2.907, 20.088], [-30.526, 4.291, 20.088], [-28.176, 2.907, 20.088], [-14.858, 4.291, 22.302], [-31.31, 2.907, 22.302], [-19.558, 4.291, 22.302], [-17.208, 2.907, 22.302], [-14.858, 7.059, 22.302], [-31.31, 5.675, 22.302], [-24.259, 4.291, 22.302], [-21.908, 2.907, 22.302], [-19.558, 7.059, 22.302], [-17.208, 5.675, 22.302], [-28.96, 4.291, 22.302], [-26.609, 2.907, 22.302], [-24.259, 7.059, 22.302], [-21.908, 5.675, 22.302], [-28.96, 7.059, 22.302], [-26.609, 5.675, 22.302]]}, "structure_relaxed_by_DFT": {"cell_angstrom": [[0.0, 5.536, 0.0], [-18.802, 0.0, 0.0], [0.0, 0.0, 27.802]], "elements": ["Ir", "Ir", "Ir", "Ir", "Ir", "Ir", "Si", "Si", "Si", "Si", "Si", "Si", "Ir", "Ir", "Ir", "Ir", "Ir", "Ir", "Si", "Si", "Si", "Si", "Si", "Si", "Ir", "Ir", "Ir", "Ir", "Ir", "Ir", "Si", "Si", "Si", "Si", "Si", "Si", "Ir", "Ir", "Ir", "Ir", "Ir", "Ir", "Si", "Si", "Si", "Si", "Si", "Si", "Ir", "Ir", "Ir", "Ir", "Ir", "Ir", "Si", "Si", "Si", "Si", "Si", "Si", "Ir", "Ir", "Ir", "Ir", "Ir", "Ir", "Si", "Si", "Si", "Si", "Si", "Si", "Ir", "Ir", "Ir", "Ir", "Ir", "Ir", "Ir", "Ir", "Ir", "Ir", "Ir", "Ir", "Ir", "Ir", "Ir", "Ir", "Ir", "Ir", "Ir", "Ir", "Ir", "Ir", "Ir", "Ir", "Ir", "Ir", "Ir", "Ir", "Ir", "Ir", "Ir", "Ir", "Ir", "Ir", "Ir", "Ir", "Ir", "Ir", "Ir", "Ir", "Ir", "Ir", "Ir", "Ir", "Ir", "Ir", "Ir", "Ir", "Ir", "Ir", "Ir", "Ir", "Ir", "Ir", "Ir", "Ir", "Ir", "Ir", "Ir", "Ir", "Ir", "Ir", "Ir", "Ir"], "positions_angstrom": [[-4.977, 0.095, 5.599], [-11.245, 0.095, 5.599], [-17.512, 0.095, 5.599], [-4.422, 2.863, 5.599], [-10.689, 2.863, 5.599], [-16.957, 2.863, 5.599], [-2.867, 1.04, 5.5], [-9.134, 1.04, 5.5], [-15.402, 1.04, 5.5], [-0.264, 3.808, 5.5], [-6.532, 3.808, 5.5], [-12.8, 3.808, 5.5], [-1.307, 0.009, 6.941], [-7.574, 0.009, 6.941], [-13.842, 0.009, 6.941], [-1.824, 2.778, 6.94], [-8.092, 2.778, 6.94], [-14.359, 2.778, 6.94], [-3.515, 4.532, 7.017], [-9.782, 4.532, 7.017], [-16.05, 4.532, 7.017], [-5.884, 1.764, 7.016], [-12.152, 1.764, 7.016], [-18.419, 1.764, 7.016], [-4.983, 0.01, 8.648], [-11.251, 0.01, 8.648], [-17.518, 0.01, 8.648], [-4.418, 2.778, 8.648], [-10.685, 2.778, 8.648], [-16.953, 2.778, 8.648], [-2.742, 1.004, 8.648], [-9.01, 1.004, 8.648], [-15.277, 1.004, 8.648], [-0.392, 3.772, 8.648], [-6.659, 3.772, 8.648], [-12.927, 3.772, 8.648], [-1.253, 5.527, 10.31], [-7.528, 5.472, 10.192], [-13.836, 5.524, 10.314], [-1.829, 2.752, 10.315], [-8.14, 2.704, 10.192], [-14.418, 2.764, 10.324], [-3.475, 4.522, 10.215], [-9.772, 4.501, 10.193], [-16.092, 4.55, 10.279], [-5.897, 1.727, 10.194], [-12.192, 1.757, 10.213], [-18.377, 1.79, 10.283], [-4.968, 5.523, 11.776], [-11.228, 5.546, 11.784], [-17.523, 5.617, 11.941], [-4.441, 2.771, 11.778], [-10.695, 2.764, 11.768], [-16.94, 2.849, 11.977], [-2.811, 0.983, 11.866], [-9.034, 0.943, 11.787], [-15.304, 1.052, 11.928], [-0.359, 3.811, 11.939], [-6.63, 3.708, 11.786], [-12.853, 3.764, 11.87], [-1.334, 5.53, 13.366], [-7.468, 5.426, 13.167], [-13.762, 5.515, 13.308], [-1.918, 2.726, 13.284], [-8.2, 2.662, 13.167], [-14.311, 2.777, 13.381], [-3.776, 4.407, 13.612], [-9.779, 4.496, 13.395], [-16.151, 4.528, 13.598], [-5.891, 1.723, 13.393], [-11.89, 1.657, 13.596], [-18.297, 1.72, 13.619], [-14.841, 4.302, 15.59], [-31.347, 2.926, 15.543], [-19.579, 4.263, 15.615], [-17.214, 2.917, 15.482], [-14.868, 7.027, 15.607], [-31.296, 5.681, 15.617], [-24.282, 4.335, 15.523], [-21.952, 2.91, 15.618], [-19.625, 7.091, 15.587], [-17.228, 5.672, 15.491], [-28.998, 4.324, 15.641], [-26.597, 2.923, 15.652], [-24.264, 7.088, 15.642], [-21.904, 5.714, 15.532], [-28.982, 7.102, 15.532], [-26.661, 5.681, 15.651], [-15.659, 5.681, 17.779], [-32.084, 4.317, 17.814], [-20.325, 5.666, 17.801], [-17.996, 4.295, 17.764], [-15.639, 2.91, 17.782], [-32.098, 7.07, 17.795], [-25.06, 5.69, 17.794], [-22.709, 4.322, 17.785], [-20.346, 2.92, 17.807], [-17.992, 7.084, 17.785], [-29.741, 5.713, 17.798], [-27.397, 4.3, 17.799], [-25.034, 2.929, 17.805], [-22.694, 7.066, 17.801], [-29.758, 2.903, 17.78], [-27.393, 7.093, 17.797], [-16.42, 7.074, 19.964], [-14.069, 5.69, 19.964], [-21.12, 7.074, 19.964], [-18.77, 5.69, 19.964], [-16.42, 4.306, 19.964], [-14.069, 2.922, 19.964], [-25.821, 7.074, 19.964], [-23.471, 5.69, 19.964], [-21.12, 4.306, 19.964], [-18.77, 2.922, 19.964], [-30.522, 7.074, 19.964], [-28.171, 5.69, 19.964], [-25.821, 4.306, 19.964], [-23.471, 2.922, 19.964], [-30.522, 4.306, 19.964], [-28.171, 2.922, 19.964], [-14.853, 4.306, 22.178], [-31.305, 2.922, 22.178], [-19.553, 4.306, 22.178], [-17.203, 2.922, 22.178], [-14.853, 7.074, 22.178], [-31.305, 5.69, 22.178], [-24.254, 4.306, 22.178], [-21.904, 2.922, 22.178], [-19.553, 7.074, 22.178], [-17.203, 5.69, 22.178], [-28.955, 4.306, 22.178], [-26.604, 2.922, 22.178], [-24.254, 7.074, 22.178], [-21.904, 5.69, 22.178], [-28.955, 7.074, 22.178], [-26.604, 5.69, 22.178]]}, "notes_on_the_results": {"warnings": ["The ceramic's top, from which the height is taken, is at its highest Si, and 0.23 Å above the bare face's. Of the atoms in its outer 1 Å, 4 of 6 Si have risen by 0.21 to 0.23 Å and 2 of 6 Ir have risen by 0.11 to 0.12 Å. The rest have kept their heights within 0.1 Å.", "By PET-MAD's energies of known phases, these two would react, by 0.03 eV an atom. This is their contact before any new phase has grown."]}, "run_times": ["search of a film's placings with PET-MAD (136 atoms): 152 s on 16 vCPUs (AMD EPYC).", "r²SCAN+rVV10 relaxation of a slab, 5 runs (64 to 136 atoms): 50 to 789 s each on 16 vCPUs (AMD EPYC, Intel Xeon)."]}